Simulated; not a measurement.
{"material": "amorphous As₂₂Si₁₆Se₆₂", "family": "selector and phase-change alloys", "design": {"base": "Se", "second": "Si", "second_percent": 16, "third": "As", "third_percent": 22, "fourth": null, "fourth_percent": 0}, "nominal_atomic_percent": {"As": 22.0, "Se": 62.0, "Si": 16.0}, "method": "One cell of this glass, which learned potentials quenched from the melt and DFT then relaxed. One cell's values scatter about the glass's. The melts were cooled under a load, which was chosen to bring six trial glasses near their measured densities. So fast a quench leaves more disorder than a real glass has, and the composition may really crystallise or unmix. VASP then calculated the cells in r²SCAN+rVV10 at one k-point, without spin. A cell counts as relaxed if no force is over 0.15 eV/Å. A learned potential proposes how the ions follow a strain or a field, and directions in which it slides are pinned. That can leave one cell's modulus a fifth too high. The moduli are Voigt's averages, an upper bound. Neighbours are counted within 0.4 Å of the sum of their covalent radii but not across four-membered rings, and their means are over the atoms. The mean bond length averages each kind of bond's median. The formation energy is from the elements' crystals and molecules, whose runs had their own cutoff and k-meshes, with no correction. The electrons' responses are plain r²SCAN's. The spectrum is of independent electrons on a finer mesh, with the empty bands raised by HSE06's shift. Tauc's line is fitted where α is 100,000 to 400,000 per cm. The index is at 1550 nm, from that spectrum alone. The index leaves out the defects' absorption, below the Tauc gap or under 0.25 eV in r²SCAN. A nearly gapless cell's index can be a fifth from the others'.", "check_against_measurements": {"summary": "Against measurements on chalcogenide films and glasses, this method's mean error, and its root-mean-square error in a change, were: density 3% low and 4% (32 cases, and 1 with no value); Young's modulus 14% low and 20% (32 cases); index 7% high and 11% (18 cases); dielectric constant κ 4% high and 24% (8 cases, and 2 with no value); Tauc gap 22% low and 29% (27 cases). Over amorphous materials of all sorts, they were 1% high and 2% for 50 bond lengths, and 1% high and 13% for 53 coordination numbers. Between like materials the Tauc gap did no better than predicting no change. There were too few cases to judge dielectric constant κ. No formation energy or thermal conductivity was compared.", "properties": {"density": {"bar": "met", "least_change_taken_as_resolved": "10%"}, "Young's modulus": {"bar": "missed, with an error in a change of 20%, against a bar of 13% and 44% for predicting no change", "least_change_taken_as_resolved": "22%"}, "refractive index": {"bar": "missed, with an error in a change of 11%, against a bar of 3.5% and 22% for predicting no change", "least_change_taken_as_resolved": "13%"}, "mean bond length": {"bar": "missed, with an error in a change of 2.7% among films, against a bar of 2% and 22% for predicting no change", "least_change_taken_as_resolved": "4%"}, "mean coordination number": {"bar": "missed, with an error in a change of 13% (15% among films), against a bar of 10% and 69% for predicting no change", "least_change_taken_as_resolved": "17%"}}, "failed": {"Tauc gap, between like materials": "an error in a change of 29%, against a bar of 9% and 24% for predicting no change"}}, "atoms_in_the_cell": {"As": 22, "Se": 62, "Si": 16}, "density_g_per_cm3": 3.874, "youngs_modulus_gpa": 14.774, "mean_coordination": 2.54, "mean_bond_length_angstrom": 2.362, "formation_energy_ev_per_atom": -0.226, "static_dielectric_constant": 8.534, "refractive_index": 2.465, "tauc_gap_ev": 1.863, "bulk_modulus_gpa": 11.72, "shear_modulus_gpa": 5.727, "electronic_dielectric_constant": 5.858, "hse06_gap_between_levels_at_gamma_ev": 1.885, "failures": [], "structure_from_the_learned_potential": {"cubic_cell_side_angstrom": 14.469, "positions_angstrom": {"As": [[2.946, 7.039, 10.276], [7.556, 11.241, 7.106], [9.712, 7.484, 11.514], [4.321, 11.922, 12.765], [6.467, 1.081, 10.741], [5.948, 8.513, 4.803], [0.885, 10.921, 11.392], [11.265, 10.012, 3.729], [5.977, 7.701, 8.219], [10.811, 5.971, 0.552], [5.37, 5.041, 5.676], [6.124, 7.066, 2.763], [12.929, 1.428, 1.874], [7.384, 5.615, 4.339], [13.432, 5.652, 6.011], [3.661, 3.082, 9.69], [3.205, 5.194, 11.994], [3.915, 14.18, 8.597], [10.77, 13.665, 12.486], [8.036, 10.298, 2.271], [2.702, 13.101, 14.292], [5.116, 1.816, 1.05]], "Se": [[12.591, 12.78, 9.193], [7.426, 13.521, 11.564], [12.474, 0.887, 12.786], [0.301, 3.696, 6.666], [6.467, 5.396, 7.844], [13.073, 5.923, 1.393], [2.197, 7.957, 1.567], [13.686, 1.43, 4.181], [11.557, 9.825, 7.503], [14.037, 6.08, 9.567], [1.514, 13.81, 8.418], [9.943, 10.878, 10.662], [10.573, 4.886, 8.288], [10.331, 10.512, 1.589], [3.369, 10.624, 7.237], [11.199, 7.674, 13.403], [0.079, 2.712, 0.611], [1.11, 13.938, 12.684], [3.344, 1.159, 2.605], [9.912, 0.682, 3.887], [1.455, 11.322, 0.856], [11.69, 1.344, 7.191], [6.995, 2.258, 12.801], [0.499, 9.764, 9.288], [12.265, 11.886, 13.19], [5.97, 14.032, 0.681], [8.059, 2.427, 6.657], [11.136, 3.867, 13.779], [9.502, 14.091, 0.082], [14.313, 11.506, 6.044], [1.212, 5.392, 13.323], [1.113, 8.76, 12.555], [0.342, 6.71, 4.371], [3.469, 2.266, 13.797], [3.049, 5.281, 8.421], [8.349, 8.167, 8.564], [4.044, 1.926, 7.614], [4.645, 10.209, 3.685], [8.494, 5.377, 11.556], [9.553, 2.063, 10.049], [13.704, 13.65, 1.582], [3.175, 11.284, 10.772], [13.459, 9.638, 2.564], [2.869, 4.613, 2.248], [4.605, 6.205, 13.68], [2.826, 13.177, 4.889], [6.203, 12.916, 6.038], [10.835, 3.965, 4.62], [4.568, 9.869, 13.973], [8.441, 9.908, 4.554], [11.032, 7.604, 4.094], [9.266, 12.939, 7.49], [6.357, 11.115, 9.349], [4.011, 6.938, 5.328], [14.42, 7.233, 7.518], [7.906, 7.964, 1.468], [4.032, 0.479, 10.939], [7.412, 3.483, 3.104], [5.269, 7.432, 10.556], [12.067, 4.436, 11.695], [7.766, 8.8, 12.209], [1.294, 2.771, 10.192]], "Si": [[7.996, 9.785, 10.154], [11.6, 1.827, 4.956], [0.9, 4.454, 8.702], [13.448, 10.977, 8.083], [9.985, 2.703, 7.88], [4.403, 11.62, 5.453], [2.71, 6.026, 0.474], [2.362, 9.482, 14.337], [10.697, 11.609, 8.649], [10.14, 4.258, 10.457], [13.052, 7.479, 3.068], [8.95, 2.662, 4.537], [7.531, 0.136, 13.57], [1.856, 12.278, 6.753], [13.599, 13.642, 13.766], [2.264, 2.632, 1.235]]}}, "structure_relaxed_by_dft": {"cubic_cell_side_angstrom": 14.419, "positions_angstrom": {"As": [[2.924, 6.998, 10.213], [7.515, 11.19, 7.085], [9.672, 7.493, 11.494], [4.351, 11.89, 12.68], [6.453, 0.962, 10.71], [5.844, 8.527, 4.804], [0.878, 10.82, 11.377], [11.164, 10.016, 3.684], [5.91, 7.716, 8.23], [10.768, 5.978, 0.557], [5.327, 5.031, 5.65], [6.018, 7.075, 2.754], [12.904, 1.431, 1.83], [7.343, 5.639, 4.303], [13.443, 5.573, 5.932], [3.673, 3.027, 9.637], [3.243, 5.157, 11.927], [3.893, 14.092, 8.563], [10.771, 13.64, 12.449], [7.943, 10.306, 2.21], [2.718, 13.075, 14.214], [5.119, 1.738, 1.051]], "Se": [[12.557, 12.72, 9.181], [7.461, 13.389, 11.598], [12.481, 0.909, 12.743], [0.341, 3.625, 6.637], [6.461, 5.427, 7.793], [13.027, 5.932, 1.424], [2.182, 7.936, 1.566], [13.623, 1.517, 4.151], [11.481, 9.745, 7.528], [14.002, 6.056, 9.53], [1.487, 13.714, 8.403], [9.899, 10.848, 10.679], [10.536, 4.893, 8.263], [10.251, 10.478, 1.529], [3.353, 10.528, 7.171], [11.218, 7.634, 13.334], [0.072, 2.769, 0.604], [1.151, 13.866, 12.542], [3.293, 1.136, 2.581], [9.856, 0.714, 3.873], [1.451, 11.277, 0.761], [11.631, 1.36, 7.18], [6.94, 2.177, 12.76], [0.513, 9.694, 9.248], [12.279, 11.874, 13.148], [5.967, 13.893, 0.726], [7.981, 2.441, 6.665], [11.14, 3.87, 13.736], [9.516, 14.079, 0.123], [14.235, 11.405, 6.022], [1.248, 5.298, 13.292], [1.185, 8.632, 12.47], [0.388, 6.773, 4.357], [3.488, 2.218, 13.73], [3.063, 5.212, 8.36], [8.285, 8.18, 8.594], [3.97, 1.885, 7.541], [4.593, 10.216, 3.603], [8.489, 5.367, 11.565], [9.534, 2.074, 10.053], [13.803, 13.646, 1.578], [3.16, 11.215, 10.723], [13.411, 9.667, 2.535], [2.928, 4.585, 2.24], [4.605, 6.2, 13.629], [2.778, 13.156, 4.892], [6.16, 12.871, 6.003], [10.724, 4.009, 4.639], [4.602, 9.848, 13.921], [8.374, 9.863, 4.492], [10.996, 7.61, 4.084], [9.239, 12.879, 7.464], [6.295, 11.124, 9.337], [3.926, 6.912, 5.321], [14.349, 7.184, 7.443], [7.82, 7.963, 1.45], [3.997, 0.44, 10.892], [7.307, 3.492, 3.107], [5.244, 7.4, 10.561], [12.089, 4.444, 11.671], [7.716, 8.8, 12.24], [1.294, 2.736, 10.186]], "Si": [[7.926, 9.805, 10.178], [11.532, 1.875, 4.949], [0.912, 4.411, 8.685], [13.384, 10.902, 8.072], [9.925, 2.712, 7.878], [4.356, 11.587, 5.402], [2.715, 6.011, 0.479], [2.395, 9.418, 14.252], [10.654, 11.56, 8.654], [10.146, 4.27, 10.447], [13.023, 7.518, 3.065], [8.863, 2.676, 4.535], [7.536, 0.088, 13.576], [1.825, 12.185, 6.732], [13.631, 13.628, 13.701], [2.266, 2.64, 1.202]]}}, "run_times": ["melt and quench on a learned NEP in LAMMPS, and an anneal on PET-MAD-S 1.6, 6 runs (100 atoms): 1,265 to 1,432 s each on 4 vCPUs (AMD EPYC).", "r²SCAN+rVV10 relaxation in VASP, 6 runs (100 atoms): 273 to 2,857 s each on 16 vCPUs (AMD EPYC, Intel Xeon).", "r²SCAN response to a field in VASP, 3 runs (100 atoms): 1,669 to 1,884 s each on 16 vCPUs (AMD EPYC).", "r²SCAN+rVV10 force constants in VASP, 3 runs (100 atoms): 470 to 901 s each on 16 vCPUs (AMD EPYC, Intel Xeon).", "r²SCAN+rVV10 elastic constants in VASP, 6 runs (100 atoms): 766 to 1,666 s each on 16 vCPUs (AMD EPYC, Intel Xeon).", "HSE06 levels in VASP, 4 runs (100 atoms): 201 to 1,102 s each on 16 vCPUs (AMD EPYC, Intel Xeon).", "r²SCAN optical spectrum in VASP, 4 runs (100 atoms): 432 to 964 s each on 16 vCPUs (AMD EPYC, Intel Xeon).", "r²SCAN response to a field in VASP, with no result: 131 s on 16 vCPUs (AMD EPYC)."]}